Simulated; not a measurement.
{"material": "amorphous SiO₂/largely crystalline HfO₂ with an oxide layer of 75% Al and 25% Pb", "family": "dipole layers between amorphous silica and largely crystalline hafnia", "design": {"dopant": "Pb", "codopant": "Al", "share": 75}, "added_cations_1e14_per_cm2": {"Al": 5.44, "Pb": 1.81}, "method": "Learned potentials made this structure. NEP89 quenched the two films, and PET-MAD relaxed them, and then, with every mass set to 25 u, melted the middle of the stack at 5000 K, held it at 3200 K for 4.5 ps, cooled it to 1400 K in 9 ps and then to 100 K, and relaxed it. r²SCAN at 500 eV (PAW, Γ point, dipole correction) then relaxed it for up to 12 steps, towards 0.12 eV/Å. Atoms tagged 0 stayed where the potentials put them, and those tagged 2 moved as one body. The undoped stacks' and crystalline oxides' values were calculated beforehand in the DFT code, with the same PAW files. A threshold shift is the vacuum step of a blank, which is the same stack with a layer of HfO₂, less this stack's.", "check_against_measurements": "This method missed its check: for six elements, differences between mean shifts were 0.32 V off, where 0.25 was allowed and predicting no change gives 0.44. That supports a large change's direction, and not its size. The other quantities are unchecked. Measured with Al alone, in other stacks: +40 mV for each 10¹⁴/cm² (Suarez-Segovia et al., IEEE Electron Device Letters), and +0.12 V for 0.56 nm of its oxide (Zheng et al., IEEE Transactions on Electron Devices, 2022). No measured shift was compared for Pb.", "limits": "There is no silicon channel, gate metal or fixed charge, and the layer was put at the interface by hand. The potentials have no explicit long-range electrostatics. PET-MAD's energies favour large dipoles more than r²SCAN's do, so it probably exaggerates differences between layers. The slab's free faces can set its gap. The melt's height is fixed by an assumed volume for each oxide, which the added thickness mostly repeats.", "note": "This is one small glass. Its step scatters from glass to glass by 0.6 to 1.2 V, depending on the layer, so only the mean of many is a prediction. A state's shares are as the DFT code divides it among the atoms, and another division would give other shares.", "zero_of_the_shifts": "The blank only adds HfO₂ to HfO₂, which should shift nothing, yet its vacuum step lies 0.26 ± 0.05 V from that of the stack with no layer, for an unknown cause. So the zero of these shifts is unsure by about that much, and those from the blank were mostly more negative than the measured ones. This layer's mean shift is negative from the blank and positive from the stack with no layer, so the calculation doesn't show which way it moves a threshold.", "threshold_shift_of_all_cells_V": {"mean": -0.208, "standard_error": 0.081, "cells": 128, "mean_from_the_stack_with_no_layer": 0.057}, "r2SCAN": {"vacuum_step_hafnia_less_silica_eV": -2.059, "slab_gap_eV": 4.265, "highest_filled_state_shares": {"O": 0.94, "Si": 0.03, "Hf": 0.01, "Al": 0.01, "Pb": 0.0}, "lowest_empty_state_shares": {"O": 0.41, "Si": 0.0, "Hf": 0.46, "Al": 0.0, "Pb": 0.13}, "threshold_shift_V": 0.115, "largest_force_left_eV_per_angstrom": 0.082, "dopants": {"Al": {"effective_coordination_number": 4.25, "oxygen_bond_angstrom": 1.785, "share_of_its_oxygens_on_Si": 0.5, "share_of_its_oxygens_on_Hf": 0.5}, "Pb": {"effective_coordination_number": 4.4, "oxygen_bond_angstrom": 2.439, "share_of_its_oxygens_on_Si": 0.18, "share_of_its_oxygens_on_Hf": 0.91}}, "Si_O_Si_bridges": 38, "oxygens_on_one_Si": 19, "O_O_bonds": 0}, "structure_from_the_learned_potentials": {"cell_angstrom": [10.5, 10.5, 29.0], "elements": "O O O O O Si Si O Si Si Si Si O O O O O O Si O O O Si O Si Si O Si Si O O O O O O Si O O O O Si O O O O Si Si Si O O O Si Si Si O O O O O O O Si O O O Si O O Si Si O O Hf Hf O Hf Hf O Hf O O O O O Hf O O O O Hf O O Hf Hf Hf Hf Hf O Hf O O Hf Hf O O O O O O O O Hf O O Hf O Hf O O O O O Hf O O Hf O O O O O Hf O O O O Hf O Hf O O O Hf O Al O O O O O O Pb Al Al O O Al Pb Al O O O Al", "tags": "1110001010101101001111000100110001011100111010110101001111011100011100002121211222111211111221211111222121112222222222212111111221222111211212221111111111111111111", "positions_angstrom": [[7.465, 0.386, 10.188], [1.102, 7.947, 9.625], [8.008, 6.642, 12.342], [3.056, 2.138, 5.416], [9.836, 2.84, 7.708], [6.588, 8.017, 8.665], [7.822, 6.242, 10.831], [6.633, 6.939, 7.461], [2.687, 8.219, 9.399], [5.746, 5.693, 6.973], [5.689, 3.813, 14.235], [9.728, 3.36, 6.154], [9.905, 9.936, 10.537], [6.726, 2.927, 15.252], [7.892, 8.933, 8.511], [2.234, 10.282, 11.023], [4.562, 0.267, 6.583], [6.863, 2.815, 7.649], [4.846, 6.994, 11.191], [3.14, 1.634, 12.58], [7.297, 9.226, 12.173], [6.392, 7.295, 10.215], [1.737, 2.535, 6.249], [1.404, 1.349, 7.326], [3.181, 6.99, 6.829], [0.166, 6.622, 9.889], [0.522, 5.616, 8.658], [4.098, 9.515, 7.45], [9.891, 1.228, 17.97], [3.464, 9.654, 13.268], [2.936, 9.624, 8.601], [5.341, 8.984, 8.339], [10.031, 4.957, 6.279], [0.563, 1.039, 12.481], [1.696, 6.51, 6.428], [0.687, 0.404, 10.959], [3.704, 8.013, 10.648], [2.137, 7.422, 13.12], [3.284, 7.019, 8.463], [5.412, 4.876, 8.334], [3.555, 0.164, 12.004], [0.616, 1.581, 9.825], [4.71, 5.441, 11.092], [1.871, 3.975, 7.018], [5.712, 3.321, 12.741], [6.883, 3.196, 6.054], [0.584, 6.961, 12.921], [1.692, 2.046, 13.168], [3.531, 8.483, 6.327], [0.215, 5.911, 14.094], [0.426, 2.668, 5.294], [3.572, 8.061, 13.546], [5.512, 3.273, 8.449], [0.095, 1.511, 8.281], [9.025, 6.771, 9.857], [0.746, 2.186, 18.002], [0.47, 6.256, 11.444], [10.071, 8.221, 13.206], [6.562, 4.777, 5.924], [5.099, 0.171, 11.474], [9.07, 10.24, 15.026], [8.665, 10.126, 9.393], [9.449, 0.382, 8.183], [4.343, 6.039, 6.249], [8.344, 2.953, 5.446], [6.756, 0.14, 11.657], [5.454, 2.855, 9.972], [4.87, 7.478, 12.736], [0.892, 5.282, 7.119], [4.426, 1.811, 6.207], [4.299, 2.592, 7.63], [5.72, 2.302, 5.359], [7.363, 1.797, 23.276], [0.176, 3.355, 19.588], [2.11, 0.653, 23.696], [0.544, 8.683, 19.458], [3.862, 1.804, 23.276], [5.545, 9.466, 20.05], [7.981, 1.347, 14.584], [2.107, 5.907, 23.704], [0.359, 3.057, 21.697], [9.11, 8.347, 23.645], [5.591, 6.923, 19.543], [1.694, 4.489, 16.244], [3.044, 2.914, 16.236], [5.614, 0.653, 23.699], [9.26, 8.075, 16.447], [4.414, 9.072, 17.645], [4.046, 1.367, 17.012], [7.397, 2.91, 19.568], [4.242, 3.606, 14.943], [0.357, 5.582, 21.889], [3.857, 7.057, 23.274], [0.461, 4.081, 14.675], [9.11, 9.715, 22.167], [5.483, 5.297, 18.324], [7.291, 8.366, 19.549], [6.166, 1.469, 18.912], [9.426, 6.396, 17.48], [5.723, 4.121, 20.006], [9.107, 5.905, 23.706], [0.359, 1.8, 23.277], [5.611, 9.718, 22.171], [3.714, 6.65, 17.829], [5.609, 5.909, 23.703], [0.726, 7.337, 17.916], [7.211, 9.274, 17.718], [1.995, 4.237, 19.959], [7.362, 0.332, 21.878], [5.609, 3.095, 23.651], [9.111, 3.092, 23.659], [2.109, 9.721, 22.167], [2.106, 8.348, 23.639], [0.359, 8.308, 21.686], [7.36, 7.054, 23.276], [0.359, 0.335, 21.881], [9.109, 4.464, 22.184], [7.369, 3.055, 21.698], [5.606, 8.349, 23.645], [8.714, 1.864, 16.976], [3.86, 8.309, 21.687], [8.44, 5.337, 16.015], [2.037, 5.604, 18.386], [2.197, 7.029, 19.84], [2.218, 9.619, 19.96], [5.634, 0.208, 17.437], [8.23, 6.738, 18.915], [7.364, 8.304, 21.689], [3.859, 5.581, 21.89], [0.092, 4.873, 18.233], [3.863, 0.335, 21.883], [5.61, 4.469, 22.181], [2.112, 3.094, 23.651], [7.129, 4.027, 17.837], [8.959, 4.204, 20.121], [3.797, 4.123, 17.929], [0.358, 7.056, 23.273], [9.238, 3.06, 14.864], [3.909, 8.171, 19.552], [9.108, 0.648, 23.697], [9.133, 9.206, 20.051], [7.362, 5.581, 21.89], [2.107, 4.468, 22.18], [3.862, 3.057, 21.694], [7.076, 6.342, 15.301], [6.161, 5.324, 14.322], [7.432, 7.97, 14.72], [3.803, 7.829, 15.106], [1.684, 2.074, 14.839], [7.342, 1.182, 12.772], [7.345, 4.76, 10.647], [0.492, 9.207, 15.561], [4.527, 7.626, 16.609], [8.262, 8.17, 13.126], [6.012, 6.63, 16.715], [10.428, 10.194, 17.91], [8.064, 3.556, 16.311], [3.834, 2.219, 19.538], [5.803, 4.047, 11.175], [6.657, 0.136, 15.687], [9.24, 1.727, 19.434], [1.218, 3.565, 12.927], [7.904, 9.198, 16.008]]}, "structure_after_r2SCAN": {"cell_angstrom": [10.5, 10.5, 29.0], "elements": "O O O O O Si Si O Si Si Si Si O O O O O O Si O O O Si O Si Si O Si Si O O O O O O Si O O O O Si O O O O Si Si Si O O O Si Si Si O O O O O O O Si O O O Si O O Si Si O O Hf Hf O Hf Hf O Hf O O O O O Hf O O O O Hf O O Hf Hf Hf Hf Hf O Hf O O Hf Hf O O O O O O O O Hf O O Hf O Hf O O O O O Hf O O Hf O O O O O Hf O O O O Hf O Hf O O O Hf O Al O O O O O O Pb Al Al O O Al Pb Al O O O Al", "tags": "1110001010101101001111000100110001011100111010110101001111011100011100002121211222111211111221211111222121112222222222212111111221222111211212221111111111111111111", "positions_angstrom": [[7.413, 0.442, 10.098], [1.074, 7.959, 9.597], [7.977, 6.683, 12.31], [3.056, 2.138, 5.416], [9.836, 2.84, 7.708], [6.588, 8.017, 8.665], [7.792, 6.249, 10.806], [6.633, 6.939, 7.461], [2.662, 8.222, 9.38], [5.746, 5.693, 6.973], [5.578, 3.868, 14.153], [9.728, 3.36, 6.154], [9.841, 9.943, 10.536], [6.614, 3.003, 15.166], [7.892, 8.933, 8.511], [2.164, 10.281, 11.009], [4.562, 0.267, 6.583], [6.863, 2.815, 7.649], [4.813, 7.021, 11.175], [3.048, 1.701, 12.493], [7.209, 9.274, 12.051], [6.369, 7.294, 10.203], [1.737, 2.535, 6.249], [1.404, 1.349, 7.326], [3.181, 6.99, 6.829], [0.135, 6.634, 9.856], [0.522, 5.616, 8.658], [4.098, 9.515, 7.45], [9.76, 1.315, 17.855], [3.454, 9.744, 13.231], [2.936, 9.624, 8.601], [5.341, 8.984, 8.339], [10.031, 4.957, 6.279], [0.483, 1.066, 12.452], [1.696, 6.51, 6.428], [0.624, 0.406, 10.947], [3.675, 8.037, 10.631], [2.056, 7.554, 12.995], [3.284, 7.019, 8.463], [5.412, 4.876, 8.334], [3.49, 0.228, 11.942], [0.59, 1.588, 9.825], [4.667, 5.471, 11.073], [1.871, 3.975, 7.018], [5.623, 3.326, 12.682], [6.883, 3.196, 6.054], [0.516, 7.054, 12.849], [1.601, 2.111, 13.084], [3.531, 8.483, 6.327], [0.171, 6.041, 14.064], [0.426, 2.668, 5.294], [3.496, 8.142, 13.467], [5.512, 3.273, 8.449], [0.095, 1.511, 8.281], [8.992, 6.771, 9.823], [0.626, 2.257, 17.891], [0.418, 6.278, 11.415], [9.99, 8.311, 13.1], [6.562, 4.777, 5.924], [5.021, 0.231, 11.383], [8.949, 10.326, 14.892], [8.632, 10.147, 9.371], [9.449, 0.382, 8.183], [4.343, 6.039, 6.249], [8.344, 2.953, 5.446], [6.673, 0.197, 11.547], [5.44, 2.856, 9.968], [4.814, 7.526, 12.714], [0.892, 5.282, 7.119], [4.426, 1.811, 6.207], [4.299, 2.592, 7.63], [5.72, 2.302, 5.359], [7.224, 1.87, 23.126], [0.042, 3.456, 19.444], [1.971, 0.727, 23.545], [0.408, 8.774, 19.294], [3.724, 1.877, 23.125], [5.411, 9.551, 19.896], [7.878, 1.443, 14.463], [1.968, 5.98, 23.553], [0.221, 3.13, 21.546], [8.971, 8.42, 23.494], [5.465, 7.008, 19.423], [1.573, 4.558, 16.13], [2.922, 2.99, 16.131], [5.476, 0.726, 23.548], [9.147, 8.175, 16.3], [4.303, 9.146, 17.514], [3.903, 1.43, 16.897], [7.267, 2.997, 19.425], [4.125, 3.672, 14.846], [0.219, 5.655, 21.738], [3.719, 7.13, 23.123], [0.355, 4.174, 14.554], [8.972, 9.788, 22.016], [5.369, 5.385, 18.203], [7.162, 8.442, 19.405], [6.031, 1.563, 18.758], [9.311, 6.489, 17.309], [5.594, 4.202, 19.867], [8.969, 5.978, 23.556], [0.221, 1.873, 23.126], [5.473, 9.791, 22.02], [3.6, 6.723, 17.713], [5.471, 5.982, 23.552], [0.615, 7.429, 17.752], [7.086, 9.351, 17.575], [1.855, 4.326, 19.815], [7.224, 0.405, 21.728], [5.471, 3.168, 23.5], [8.972, 3.165, 23.508], [1.97, 9.794, 22.016], [1.968, 8.421, 23.489], [0.22, 8.381, 21.536], [7.222, 7.127, 23.125], [0.22, 0.408, 21.73], [8.971, 4.537, 22.033], [7.231, 3.128, 21.547], [5.468, 8.423, 23.495], [8.596, 1.959, 16.857], [3.722, 8.382, 21.536], [8.312, 5.423, 15.864], [1.904, 5.692, 18.248], [2.057, 7.111, 19.699], [2.081, 9.704, 19.805], [5.514, 0.289, 17.298], [8.096, 6.83, 18.723], [7.226, 8.377, 21.538], [3.72, 5.654, 21.74], [-0.046, 4.968, 18.095], [3.725, 0.408, 21.732], [5.471, 4.542, 22.03], [1.973, 3.168, 23.5], [7.007, 4.121, 17.702], [8.82, 4.292, 19.972], [3.679, 4.194, 17.808], [0.22, 7.129, 23.122], [9.135, 3.151, 14.749], [3.775, 8.252, 19.409], [8.97, 0.722, 23.546], [8.991, 9.283, 19.905], [7.223, 5.654, 21.739], [1.968, 4.541, 22.029], [3.723, 3.13, 21.543], [6.945, 6.426, 15.165], [6.03, 5.386, 14.213], [7.306, 8.058, 14.6], [3.639, 7.87, 15.027], [1.582, 2.144, 14.747], [7.265, 1.237, 12.655], [7.311, 4.769, 10.649], [0.382, 9.31, 15.409], [4.415, 7.698, 16.5], [8.18, 8.248, 13.026], [5.894, 6.704, 16.585], [10.292, 10.281, 17.793], [7.96, 3.644, 16.194], [3.686, 2.28, 19.369], [5.752, 4.076, 11.139], [6.541, 0.236, 15.557], [9.1, 1.814, 19.305], [1.115, 3.626, 12.822], [7.782, 9.292, 15.875]]}, "run_times": ["melt and quench of 2 cells with the learned potential PET-MAD, 64 runs (163 atoms): 2,264 to 5,360 s each on 4 vCPUs (AMD EPYC, Intel Xeon).", "r²SCAN relaxation, 128 runs (163 atoms): 98 to 851 s each on 16 vCPUs (AMD EPYC, Intel Xeon).", "HSE06 single point, 4 runs (163 atoms): 408 to 839 s each on 16 vCPUs (AMD EPYC, Intel Xeon)."]}